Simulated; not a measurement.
{"formula": "La4SbSe2S", "space_group": "Imma", "property": "optical response and colour of a metal", "method": {"name": "r²SCAN+rVV10", "program": "dft", "known_error": "In our tests on 21 metals, its reflectance near 633 nm missed the measured one by 4 percentage points in the median, but by 19 to 28 in copper, TiN and AuAl₂, and in an earlier test by 38 in VN."}, "notes": ["The spectrum is that of independent particles, without local fields or spin–orbit coupling. The free electrons' damping isn't calculated, but taken as 0.1 eV. The transitions between bands are smeared by 0.1 eV, and their lifetimes, which would smooth peaks and dips, are left out.", "A reflectance is a flat surface's at normal incidence, and the colour is that of its mirror reflection in daylight. They and ε are means over polarisations. The film is free-standing and has that mean ε, and the sunlight is AM1.5G. The sphere is far smaller than the wavelength, and a value for a range is a mean over photon energy. The dip is the lowest clear local minimum from 390 to 750 nm, and its place is only rough.", "r²SCAN+rVV10 misplaces the f levels of La, so the transitions from or to them are unreliable.", "The lowest plasmon is taken as the first energy at which ε₁ rises through zero with an ε₂ under 2, or under 5 if that zero is sharp. The strongest peak of energy loss can lie far higher. Over 8 eV ε₁ often grazes zero, so the plasmon can be many eV wide, and another zero could have counted. Its energy hasn't been tested against measurement."], "structure": {"cell": {"a": 8.679, "b": 8.72, "c": 12.31}, "sites": [["La", "8h", 0, 0.0104, 0.7452], ["La", "8i", 0.2399, 0.25, 0.5056], ["Sb", "4a", 0, 0, 0], ["Se", "4b", 0, 0, 0.5], ["Se", "4c", 0.25, 0.25, 0.25], ["S", "4d", 0.25, 0.25, 0.75]], "relaxed_in": "r²SCAN+rVV10", "starting_structure": "a calculated one from the Alexandria database"}, "values": {"unscreened_plasma_energy_of_free_electrons_eV": 3.09, "least_unscreened_plasma_energy_over_polarisations_eV": 3.01, "polarisation_of_plasmon_and_onset": "none, as they are those of the mean ε", "lowest_plasmon_eV": 11.32, "interband_onset_eV": null, "reflectance_percent": {"450 nm": 25, "550 nm": 22, "633 nm": 15, "650 nm": 14}, "permittivity_at_633_nm": {"ε1": 2.9, "ε2": 2.8}, "dip_in_reflectance": {"wavelength_nm": 670, "reflectance_percent": 13}, "interband_ε2": {"0.5 eV": 37, "0.75 eV": 12, "1 eV": 6.1, "1.25 eV": 3.2, "1.5 eV": 2.5, "2 eV": 2.8, "3 eV": 5.0, "5 eV": 6.5}, "colour_CIELAB": {"L*": 53, "a*": -7, "b*": -8, "C*": 11}, "sunlight_absorbed_by_an_opaque_piece_percent": 55, "daylight_through_a_10_nm_film_percent": 65, "width_of_hyperbolic_range_eV": 0.0, "absorption_of_a_small_sphere_in_water_um2_per_um3": {"400 to 700 nm": 15, "700 to 1350 nm": 24}, "mean_interband_ε2_from_800_to_2500_nm": 9.2}, "ground_state": {"method": "r²SCAN+rVV10", "program": "dft", "energy_above_hull_meV_per_atom": 33, "magnetic_order": "none"}, "notes_on_the_results": {"notes": ["The free electrons' plasma energy is 3.09 eV (3.2 along a, 3.0 along b and 3.1 along c). The mean ε₁ first rises through zero at 1.69 eV, but with an ε₂ of 2.5 that is too damped to count as a plasmon. With such a loss a zero counts only if its width is under a fifth of its energy, and this one's width is 0.44 eV. The lowest zero that is sharp, or has little loss, is the plasmon at 11.32 eV.", "Up to 8 eV, the mean ε₂ of the transitions between bands has a local peak of 8.4 at 5.4 eV. It is already over 1 at 0.3 eV, the lowest energy that is looked at, so no onset is given. A clear window, in which it stays under 1 just above the plasmon, is looked for only where the plasmon lies under 5 eV.", "At 633 nm, depending on the polarisation, it reflects 13% along a, 16% along b and 16% along c, a contrast of 3 points.", "Between 0.5 and 5 eV, a small sphere of it in water absorbs with its most prominent peak at 1.46 eV, where its cross-section for each volume is 56 μm² per μm³ and ε is −3.3 + 2.7i for the polarisation that absorbs most. The sphere's plasmon needs ε₁ near −3.5 and a small ε₂.", "From 6.80 eV to 6.95 eV, ε₁ is negative for one polarisation and positive for another, and that is the widest of several such stretches. But to count as hyperbolic it has to be larger in size than ε₂ in both, and no such range is 0.05 eV wide. Within that stretch it comes nearest at 6.89 eV, where ε is 0.20 + 5.9i along a, 0.22 + 5.8i along b and −0.23 + 5.8i along c."]}, "run_times": {"this_property": ["r²SCAN+rVV10 single point with independent-particle optics (16 atoms, 5×5×5 k-mesh, 320 bands, k·p interpolation between the k-points): 2.1 min on 16 vCPUs (Intel Xeon)."]}}